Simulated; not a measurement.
{"formula": "InTaO4", "space_group": "P2/c", "property": "the elastic constants, and the bulk, shear and Young's moduli", "method": {"name": "small strains, starting from the crystal as relaxed in r²SCAN", "program": "our DFT code", "run_in": "r²SCAN", "as_run": ["Our DFT code strained the relaxed crystal, in r²SCAN."], "in_general": "The cell is strained slightly along each independent direction, its atoms are relaxed, and the elastic constants are read from the stresses, in the ground state's own method and magnetic order. The moduli are Hill's means for a dense polycrystal at 0 K. They say how a perfect crystal gives at first, and nothing of when it yields or breaks. Our DFT code, VASP or ABINIT gives the forces and stresses, and our own scripts fit the constants to them. Outside our DFT code they also relax the atoms, and they correct VASP's stress for its cutoff."}, "notes": ["Our DFT code strained the relaxed crystal, in r²SCAN."], "values": {"bulk_modulus_in_GPa": 190, "shear_modulus_in_GPa": 76, "Young's_modulus_in_GPa": 202}, "structure": {"cell": {"a": 4.843, "b": 5.799, "c": 5.168, "beta": 91.31}, "sites": [["In", "2e", 0, 0.1772, 0.25], ["Ta", "2f", 0.5, 0.6733, 0.25], ["O", "4g", 0.2404, 0.1202, 0.5994], ["O", "4g", 0.2856, 0.3969, 0.0633]], "relaxed_in": "r²SCAN", "starting_structure": "a measured one from the Crystallography Open Database"}, "notes_on_the_results": {"notes": ["Elastic constants in GPa (atoms relaxed under strains of about 1%, x along a and y in the plane of a and b): C₁₁ = 274, C₁₂ = 158, C₁₃ = 157, C₂₂ = 265, C₂₃ = 118, C₃₃ = 314, C₄₄ = 79.5, C₅₅ = 97.5, C₆₆ = 75.1, C₁₅ = 3.6, C₂₅ = −7.5, C₃₅ = 20.3, C₄₆ = −10.9.", "A polycrystal, by Hill's mean: bulk modulus 190 GPa, shear modulus 76.1 GPa, Young's modulus 202 GPa, Poisson's ratio 0.32."]}, "run_times": {"this_calculation": ["Our DFT code, r²SCAN relaxation in a fixed cell for the elastic constants, 9 runs (12 atoms, 128 k-points): from 11 s (4 steps) to 37 s (8 steps) on 16 vCPUs, summing to 3.3 min."]}}